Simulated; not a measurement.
{"formula": "ThPuCl6", "space_group": "R-3", "property": "refractive index and optical absorption", "method": {"name": "r²SCAN+rVV10 by independent particles, moved to HSE06's gap, without excitons, local fields, phonons or spin–orbit coupling", "program": "dft", "known_error": "We have no test on magnets, and in our tests on 54 other crystals with direct gaps over 1.2 eV, it missed the refractive index measured below the gap by 3% on average."}, "notes": ["Spin–orbit coupling, which is left out, splits a partly filled f shell, and may change the gap and this spectrum markedly.", "The onsets share the error of HSE06's gap. We have no test on such magnets, and in our tests on four magnetic dioxides of actinides HSE06 missed the measured gap by 0.3 eV on average.", "Coordinates of k are in the reciprocal axes of the conventional cell.", "The remaining notes are on the crystal's structure and ground state.", "A partly filled 5f shell has several states in r²SCAN, and a calculation can end in one that is up to 0.1 eV per atom above the lowest, with another gap and another ranking of the magnetic orders.", "r²SCAN puts the filled 5f levels of plutonium too high and the empty ones too low, so the real gap may be much wider than r²SCAN's, as it was by 1.5 to 2 eV in our tests of three dioxides.", "The ground state's two gaps alone don't show whether spin–orbit coupling has inverted the bands.", "With spin–orbit coupling a gap in r²SCAN+rVV10 is usually too narrow, unless the bands are inverted, so it needn't be nearer the real one than the gap without.", "r²SCAN+rVV10 can choose the wrong magnetic order, or give one to a crystal that really has none."], "caution": "Some of these results are doubtful; see the notes after them.", "values": {"refractive_index_at_long_wavelengths": 2.15, "electronic_permittivity": 4.64, "refractive_index_at_589_nm": 1.99, "refractive_index_at_589_nm_by_polarisation": {"across c": 1.91, "along c": 2.15}, "birefringence_at_long_wavelengths": 0.114, "birefringence_at_589_nm": 0.549, "abbe_number": null, "onset_of_direct_absorption_at_1_per_μm_eV": 1.37, "onset_above_band_gap_eV": 0.04, "onset_of_direct_absorption_at_10_per_μm_eV": 1.46, "direct_absorption_at_589_nm_per_μm": 13, "efficiency_of_an_ideal_solar_cell_0.5_μm_thick_by_direct_absorption_percent": 32.4}, "structure": {"cell": {"a": 6.653, "c": 19.127}, "sites": [["Th", "3a", 0, 0, 0], ["Pu", "3b", 0, 0, 0.5], ["Cl", "18f", 0.0112, 0.3254, 0.7482]], "relaxed_in": "r²SCAN+rVV10", "starting_structure": "a calculated one from the Alexandria database"}, "ground_state": {"method": "r²SCAN+rVV10", "program": "dft", "energy_above_hull_meV_per_atom": 103, "magnetic_order": "ferromagnetic"}, "notes_on_the_results": {"notes": ["Every transition is moved up by 1.00 eV, which makes the least direct gap 1.35 eV, as in HSE06. That is also its band gap, to within 0.02 eV.", "The transition across r²SCAN+rVV10's least direct gap, at the zone-boundary point k = (0.5, 0, 0.5), is weak: its Kane energy 2|p|²/m is 0.02 eV, as a mean over polarisations (0.02 across c and 0.01 along c). No transition at that point up to 3.0 eV higher has a mean Kane energy of 1 eV.", "The polarisations' onsets lie close together: their spread, from where one reaches 1 per μm to where all do, is 0.06 eV.", "Up to 8 eV, the mean ε₂, smoothed by 0.1 eV, has peaks of 5.2 at 1.6 eV, 2.9 at 2.2 eV and 5.0 at 7.5 eV.", "Light of 589 nm lies above the direct gap, so the index there is the real part of a complex one, which we haven't tested and which can change fast with the wavelength. The mean index doesn't rise from 656 nm to 486, where it is 1.75 and 1.32, so it has no Abbe number.", "Sunlight (AM1.5G) offers 35.2 mA/cm² above the band gap of 1.33 eV, of which a film 500 nm thick on a mirror, with no reflection at its front, absorbs 34.0. With only the radiative loss of a perfect absorber with that gap, a film's efficiency would be 32.4%. That is as uncertain as the absorption near the edge.", "The shift exceeds the gap that it corrects, so the strength of the absorption near the edge is uncertain. Where that absorption is strong, the index is uncertain too, even at long wavelengths. In a magnet one shift for all transitions is crude, and those within an ion's own shell, which colour many such crystals, are missing. Its magnetic order, with its orbitals, has less symmetry than the given structure, and so adds to any difference between polarisations. Domains, or warmth, would average that part out. With Pu, spin–orbit coupling could lower the edge by anything from almost nothing to about 1.2 eV, and no value from this spectrum is corrected for that. If p, d or f levels of Pu form a band edge, spin–orbit coupling mixes them, which can brighten a weak or forbidden transition, though not one that parity forbids. r²SCAN+rVV10 misplaces the f levels of Pu, so the transitions from or to them are unreliable.", "The order of its spins splits polarisations that the given structure makes alike, so the spread of the onsets is unsure, and the birefringence may owe something to that order.", "The remaining notes are on the crystal's structure and ground state.", "The ground state's moments on plutonium are the spins alone, without the orbital moments that spin–orbit coupling brings. The real moments on plutonium, and their order, may be quite different, or they may vanish.", "A distortion to a lower symmetry strains the crystal by up to 1.2% and shifts atoms by up to 0.03 Å, which is averaged out in the structure that is given."]}, "run_times": {"this_property": ["HSE06 single point with band energies, 2 runs (8 atoms, 36 k-points, bands at 8 k-points, spin-polarised): 3.5 to 12 min each on 16 vCPUs (Intel Xeon).", "PBEsol+U single point, 2 runs (8 atoms, 12 k-points, spin-polarised): 11 to 34 s each on 4 vCPUs (Intel Xeon).", "PBEsol+U search for the lowest filling of the orbitals (8 atoms, 12 k-points, spin-polarised, light settings): 27 s on 4 vCPUs (Intel Xeon).", "r²SCAN+rVV10 single point with independent-particle optics, 2 runs (8 atoms, 180 k-points, spin-polarised): 3.2 min (1 k-point for the optics, 36 empty bands) and 10 min (68 empty bands, k·p interpolation between the k-points) on 16 vCPUs (Intel Xeon).", "Together these used 7.9 vCPU-hours."]}}